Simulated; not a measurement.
{"material": "amorphous Ni₅₀Ta₃₀B₂₀", "nominal_atomic_percent": {"B": 20.0, "Ni": 50.0, "Ta": 30.0}, "how_its_cells_were_made": "The learned potential PET-MAD-S 1.6 cooled 6 melts of about 100 atoms (starting temperature 4100 to 4400 K) at 110 to 120 K/ps, with its pressure corrected to DFT's, to 45% of their starting temperature, and then to 300 K in a few ps. VASP, in r²SCAN at one k-point, without spin, then relaxed each glass's atoms and volume at 0 K. So fast a quench leaves more disorder than a real glass has, and the composition may really crystallise or unmix.", "cell": "Number 4 of 6. One cell's values scatter about the glass's.", "atoms_in_the_cell": {"B": 20, "Ni": 50, "Ta": 30}, "structure": {"method": "A learned potential's quench, relaxed in r²SCAN by VASP.", "cubic_cell_side_angstrom": 10.571, "positions_angstrom": {"B": [[1.74, 5.38, 5.19], [6.86, 8.37, 3.4], [10.43, 8.84, 9.28], [0.06, 9.49, 0.35], [5.66, 9.45, 2.58], [4.1, 5.96, 4.11], [1.21, 0.88, 6.83], [8.25, 1.05, 2.97], [8.17, 9.24, 4.12], [4.49, 3.77, 0.56], [8.01, 5.6, 1.5], [6.05, 7.33, 7.66], [4.02, 10.12, 7.91], [2.78, 3.49, 7.85], [1.86, 0.61, 2.82], [4.72, 6.24, 2.54], [7.15, 8.47, 10.0], [2.76, 6.85, 8.94], [1.68, 5.72, 1.51], [10.16, 3.63, 9.65]], "Ni": [[3.51, 1.65, 4.02], [8.98, 4.88, 3.35], [2.89, 1.43, 7.83], [8.15, 3.81, 0.11], [7.36, 1.38, 9.45], [8.52, 7.29, 2.98], [8.25, 10.06, 6.12], [6.08, 4.86, 1.16], [9.61, 2.54, 3.78], [1.7, 4.95, 7.12], [2.7, 10.09, 6.28], [1.45, 2.51, 2.96], [2.43, 8.82, 8.38], [0.68, 7.06, 8.49], [7.95, 9.69, 2.16], [1.58, 8.52, 4.73], [0.44, 6.69, 6.03], [1.2, 0.51, 4.65], [5.71, 1.05, 2.79], [9.12, 0.35, 8.16], [6.12, 9.89, 4.56], [3.98, 8.87, 1.3], [9.48, 0.11, 4.12], [2.14, 4.73, 3.43], [4.63, 3.06, 7.1], [7.19, 5.65, 7.16], [7.45, 1.41, 4.72], [0.77, 2.72, 8.14], [8.83, 6.1, 5.39], [2.57, 3.88, 1.21], [5.57, 2.99, 4.86], [9.68, 8.32, 4.96], [9.64, 1.81, 10.02], [5.16, 6.42, 5.88], [8.66, 9.91, 10.26], [5.12, 1.16, 8.75], [5.83, 2.36, 0.61], [3.63, 3.02, 9.58], [4.95, 7.81, 3.86], [3.51, 10.4, 9.87], [8.68, 3.03, 8.22], [0.01, 4.31, 5.15], [1.33, 2.32, 0.04], [4.86, 8.8, 6.53], [7.91, 1.34, 1.09], [2.81, 7.14, 2.75], [1.9, 10.25, 1.06], [9.73, 5.59, 10.05], [6.98, 1.72, 7.09], [3.63, 4.67, 5.49]], "Ta": [[3.86, 6.03, 0.4], [4.41, 5.48, 8.03], [10.29, 0.97, 1.7], [4.73, 8.16, 9.37], [6.58, 5.65, 3.8], [3.55, 1.51, 1.31], [6.7, 9.83, 8.09], [6.0, 10.34, 0.4], [9.72, 1.69, 6.18], [1.0, 0.28, 9.24], [9.17, 7.64, 0.53], [9.76, 5.05, 7.56], [1.62, 4.85, 9.65], [7.79, 3.78, 5.64], [6.3, 7.5, 1.41], [7.02, 6.13, 9.65], [7.35, 3.18, 2.62], [0.23, 9.05, 2.65], [4.44, 3.83, 2.93], [1.99, 2.76, 5.64], [1.67, 7.8, 0.26], [7.15, 7.82, 5.65], [2.82, 7.24, 6.45], [3.44, 9.75, 3.66], [6.22, 3.51, 8.95], [8.66, 7.81, 8.1], [0.21, 9.33, 6.87], [0.35, 6.51, 3.43], [4.92, 0.83, 6.01], [10.53, 4.1, 1.56]]}}, "density": {"method": "The volume that VASP's r²SCAN gave after the learned potential's quench.", "known_error": "Against 31 measured amorphous metals it was 3% high on average, and its root-mean-square error in a change was 9%.", "g_per_cm3": 12.1}, "resistivity": {"method": "Calculated by the Kubo–Greenwood formula, in r²SCAN without spin, by our plane-wave PAW DFT code, at 500 eV on a shifted 3×3×3 mesh. The formula's delta function is broadened to a half-width of 0.1 eV at 1/e of its height. The conductivity is averaged over the axes. The structure is VASP's relaxed one, with no thermal motion, so the temperature enters only by the Fermi function. Spin–orbit coupling, localisation beyond the cell, and a real sample's impurities, voids and surfaces are left out.", "known_error": "It narrowly missed our bar on 93 measured amorphous metals with under 40% of Mn, Fe and Co. It was about 10% low on average, and the root-mean-square error of the logarithm was 26% (32% among films), against 53% for one constant. By a split made afterwards, the 71 that are based on transition metals give 21% against 28%, with 83% of clearly different pairs in the right order, where our bar is 85%. All ten that measure over 300 µΩ cm came out at 0.4 to 0.7 of that. Only one of the 93 held nitrogen, and none was a boride or phosphide of an early transition metal.", "at_300_k_microohm_cm": 181.0, "at_other_broadenings_microohm_cm": {"0.05 eV": 185.0, "0.2 eV": 179.0, "0.4 eV": 175.0}, "notes_on_the_results": {"cautions": ["Among the checked alloys that were calculated at 100 to 200 µΩ cm, one constant did as well as this method (22%), so a small difference from another such alloy may not be real."]}}, "density_of_states": {"method": "Our sums over the same levels, in r²SCAN without spin, by our plane-wave PAW DFT code, each broadened by exp(−x²/s²) with s = 0.15 eV, and counting both spins.", "known_error": "It wasn't checked against measurements. A measured Sommerfeld coefficient is larger than the bare one, by the electrons' coupling to vibrations and spins.", "at_the_fermi_level_per_ev_and_atom": 0.57}, "run_times": ["r²SCAN ground state and Kubo–Greenwood sums in our DFT code (100 atoms): 223 s on 16 vCPUs (AMD EPYC)."]}